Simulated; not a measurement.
{"formula": "CuInTiSe3", "space_group": "Cmcm", "property": "band gap", "method": {"name": "HSE06, without phonons or spin–orbit coupling, but for the values that name the coupling", "program": "dft", "known_error": "In our tests on nine compounds of Cu with an early transition metal, HSE06 was usually too wide, by 0.3 eV on average, and in two such oxides of Ag it was within 0.25."}, "notes": ["The change that spin–orbit coupling makes to the gap is from HSE06 made self-consistent with it.", "Coordinates of k are in the reciprocal axes of the conventional cell.", "The remaining notes are on the crystal's structure and ground state.", "r²SCAN puts Cu's and Ag's filled d levels too high, so such a compound's gap is typically 0.6 to 1.1 eV too narrow, and can close."], "caution": "Some of these results are doubtful; see the notes after them.", "values": {"band_gap_eV": 0.21, "gap_type": "direct", "valence_top_at": "Γ", "conduction_bottom_at": "Γ", "least_direct_gap_eV": 0.21, "band_gap_with_spin_orbit_eV": 0.15, "gap_type_with_spin_orbit": "indirect", "valence_top_with_spin_orbit_at": "zone-boundary point k = (0, 1, 0)", "least_direct_gap_with_spin_orbit_eV": 0.2}, "structure": {"cell": {"a": 3.711, "b": 14.196, "c": 9.842}, "sites": [["Cu", "4c", 0, 0.4627, 0.25], ["In", "4c", 0, 0.7512, 0.25], ["Ti", "4a", 0, 0, 0], ["Se", "4c", 0, 0.0686, 0.25], ["Se", "8f", 0, 0.3744, 0.0461]], "relaxed_in": "r²SCAN", "starting_structure": "a calculated one from the Open Quantum Materials Database"}, "ground_state": {"method": "r²SCAN", "program": "dft", "energy_above_hull_meV_per_atom": 87, "band_gap_eV": 0.0, "magnetic_order": "none"}, "notes_on_the_results": {"notes": ["In so narrow a gap the coupling may have inverted the bands, which this calculation doesn't check."]}, "run_times": {"this_property": ["HSE06 single point with band energies, 9 runs (12 atoms): from 24 s (48 k-points, bands at 4 k-points) to 80 s (48 k-points, bands at 5 k-points) on 16 vCPUs, summing to 8.1 min.", "HSE06 single point, 3 runs (12 atoms): from 14 s (24 k-points) to 37 s (48 k-points) on 16 vCPUs (Intel Xeon), summing to 86 s.", "r²SCAN+SOC single point with band energies (12 atoms, 120 k-points, with a search for the band edges over many further k-points): 57 s on 16 vCPUs (Intel Xeon).", "HSE06+SOC single point with band energies, 3 runs (12 atoms, 48 k-points): from 6.4 min (bands at 2 k-points) to 7.3 min (bands at 4 k-points) on 32 vCPUs (Intel Xeon), summing to 21 min.", "Together these used 14 vCPU-hours."]}}